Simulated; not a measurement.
{"formula": "Ca3Al2Sn2", "space_group": "Immm", "property": "orbital make-up of the electronic states", "method": {"name": "r²SCAN, with Löwdin's projections of the states", "program": "our DFT code", "known_error": "In our tests on 61 crystals, our DFT code and VASP agreed within 0.05 eV on a centre and 1 point on a share nine times in ten, but another choice of orbitals often changes a share by 10 to 60% of itself, and typically moves a centre by 0.1 eV, or by 0.3 for an early metal's d and 0.7 for a metal's p."}, "notes": ["Our DFT code projects the states on free atoms' orbitals, made orthogonal by Löwdin's method, and our own script averages over energy, so counts and shares are approximate.", "A shell's centre is the mean energy of the middle 80% of its filled states, over all its element's atoms, and its marks are the means around their 10% and 90% points. Its count includes its share of the bonds, so a formally empty shell has one too.", "Energies are from the Fermi level, and states are counted down to −17 eV. A shell may have gaps between its marks, so its centre is a mean and needn't be a level. Weight in a distant band can pull a mark far out, and the centre too.", "Densities of states are of both spins, and are converged to about 5%, except beside narrow peaks and in dips. Those at the Fermi level are averaged over about 0.1 eV, so beside a steep edge they take in its tail.", "The rest of the states lies in shells that aren't named, such as most elements' outer s, or in no orbital, as between the atoms. Most metals' empty p shells aren't projected on, so their neighbours' counts and shares take in part of that weight.", "The empty d shell of Ca is projected on for the shares, and not for the counts.", "The d shell of Ca is wide enough to take in part of the neighbours' states, so its weight at the Fermi level can be too high.", "These states are calculated without spin–orbit coupling, which would split Sn 5p."], "values": {"filled_shells": {"Al 3p": {"electrons_per_atom": 2.7, "centre_eV": -2.69, "lower_mark_eV": -7.1, "upper_mark_eV": -0.7}, "Sn 5s": {"electrons_per_atom": 1.5, "centre_eV": -7.61, "lower_mark_eV": -8.8, "upper_mark_eV": -3.9}, "Sn 5p": {"electrons_per_atom": 3.7, "centre_eV": -2.18, "lower_mark_eV": -4.5, "upper_mark_eV": -0.9}}, "states_at_the_fermi_level_per_eV_per_atom": 0.26, "mean_states_per_eV_per_atom_in_ranges_from_the_fermi_level": {"−1.5 to 0 eV": 0.44, "−0.3 to 0 eV": 0.26, "0 to 0.3 eV": 0.24, "0 to 1.5 eV": 0.48}, "shares_at_the_fermi_level_percent": {"Ca 3d": 47, "Al 3p": 25, "Sn 5p": 16, "the rest": 11}, "states_at_the_fermi_level_per_eV_per_atom_of_its_element": {"Ca 3d": 0.29, "Al 3p": 0.23, "Sn 5s": 0.002, "Sn 5p": 0.15}}, "structure": {"cell": {"a": 4.375, "b": 4.692, "c": 19.216}, "sites": [["Ca", "2a", 0, 0, 0], ["Ca", "4j", 0.5, 0, 0.1832], ["Al", "4i", 0, 0, 0.435], ["Sn", "4j", 0.5, 0, 0.3543]], "relaxed_in": "r²SCAN", "starting_structure": "a calculated one from the Alexandria database"}, "ground_state": {"method": "r²SCAN", "program": "our DFT code", "energy_above_hull_meV_per_atom": 10, "magnetic_order": "none"}, "notes_on_the_results": {"notes": ["Within 1.5 eV of the Fermi level the density of states, per eV and atom and averaged over about 0.1 eV, is highest (0.72) at −1.30 eV. Within 1.5 eV of the Fermi level it is lowest (0.21) at −0.30 eV."]}, "run_times": {"this_property": ["Our DFT code, r²SCAN single point with density of states, 2 runs (7 atoms, 8×8×8 k-mesh, 16×16×16 k-mesh for the density of states): 28 to 31 s each on 16 vCPUs (AMD EPYC).", "Of these, the runs added for the analysis of the shells (methods run: r²SCAN) used 7.5 vCPU-minutes.", "Of these, the runs added for the analysis of the Fermi level (methods run: r²SCAN) used 8.3 vCPU-minutes.", "A calculation may also rest on runs that weren't added for it."]}}